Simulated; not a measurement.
{"formula": "LiSrSmS3", "space_group": "C2/m", "property": "Bader charges", "method": {"name": "r²SCAN, with Bader's analysis of the density", "program": "our DFT code", "known_error": "In our tests on ten compounds of lanthanides with 4f in the core, our DFT code's charge on the lanthanide was 0.03 to 0.08 e higher than VASP's, and no other element's differed by more."}, "notes": ["Sites are numbered by element in the order of the structure's list, and are given only where an element's atoms differ by 0.05 e or more.", "A Bader charge is not an oxidation state: in a salt it's usually smaller, and in an alloy it also counts how the atoms share the space.", "Our own script averages the atoms' charges, and gives any maximum of the density on a bond between two like atoms of a non-metal or metalloid to those atoms.", "The remaining notes are on the crystal's structure and ground state.", "Sm is calculated as trivalent, with its 4f electrons held in the core, so their moment and levels are left out. Its PAW file is pslibrary's, regenerated with an added f projector that was set by agreement with VASP.", "Sm's empty 4f level may really lie below the conduction band, and narrow the gap.", "The gap in r²SCAN is typically 20 to 30% too narrow, by our tests."], "structure": {"cell": {"a": 17.199, "b": 4.019, "c": 8.372, "beta": 104.28}, "sites": [["Li", "4i", -0.0022, 0, 0.7001], ["Sr", "4i", 0.3673, 0, 0.9347], ["Sm", "4i", 0.3342, 0, 0.4081], ["S", "2a", 0, 0, 0], ["S", "2d", 0, 0.5, 0.5], ["S", "4i", 0.1662, 0, 0.3565], ["S", "4i", 0.1757, 0, 0.8216]], "relaxed_in": "r²SCAN", "starting_structure": "a calculated one from the Open Quantum Materials Database"}, "values": {"mean_charges_e": {"Li": 0.9, "Sr": 1.55, "Sm": 1.94, "S": -1.46}, "charges_of_unlike_sites_e": {"S1": -1.56, "S2": -1.54, "S3": -1.42, "S4": -1.42}, "mean_basin_volumes_Å3": {"Li": 4.0, "Sr": 19.0, "Sm": 17.4, "S": 33.3}}, "ground_state": {"method": "r²SCAN", "program": "our DFT code", "energy_above_hull_meV_per_atom": 0, "magnetic_order_without_4f_moments": "none"}, "run_times": {"this_property": ["Our DFT code, r²SCAN single point with Bader charges (12 atoms, 135 k-points): 21 s on 4 vCPUs (Intel Xeon)."]}}